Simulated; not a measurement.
{"formula": "TiW3", "space_group": "P4/mmm", "property": "vacancy", "of": {"defect": "W vacancy", "site": ["W", "2e", 0, 0.5, 0.5], "charge": 0}, "method": {"name": "r²SCAN supercell, relaxed in a fixed cell", "program": "dft", "known_error": "In 25 pure metals the vacancy's energy was 0.3 eV from the measured one on average and up to 1.1 eV off; no alloy or metallic compound was checked, and of magnetic compounds only two oxides, whose O vacancies were 0.3 and 0.9 eV too high."}, "notes": ["It is in a supercell of 48 atoms that repeats every 9.4 Å.", "In the compound the chemical potential of W is at most its element's, and wherever it is lower, the vacancy costs less by as much.", "An element's sites are numbered in the order in which the structure lists them.", "The values leave out spin–orbit coupling."], "caution": "The crystal's structure or ground state is in some doubt; see the notes after the results.", "values": {"formation_energy_with_its_atom_put_in_its_element_eV": 3.29, "the_same_with_no_atom_moved_eV": 3.44, "element_as": "bcc W (space group Im-3m)", "change_of_net_moment_muB": 0.0}, "structure": {"cell": {"a": 4.479, "c": 3.147}, "sites": [["Ti", "1a", 0, 0, 0], ["W", "1c", 0.5, 0.5, 0], ["W", "2e", 0, 0.5, 0.5]], "relaxed_in": "r²SCAN", "starting_structure": "a calculated one from the Alexandria database"}, "ground_state": {"method": "r²SCAN", "program": "dft", "energy_above_hull_meV_per_atom": 59, "magnetic_order": "none"}, "notes_on_the_results": {"notes": ["Of the sites that DFT relaxed, the cheapest is W2.", "Relaxing moves the nearest atoms: 4 Ti by 0.08 Å inwards; 10 W by under 0.01 Å on average.", "A learned potential (PET-OMat) gave DFT its first guess, and found no other low minimum by pushing the atoms around this vacancy. A further site was relaxed only with that potential, which puts W1 higher, though it can misrank them.", "The remaining notes are on the crystal's structure and ground state.", "Another structure of this formula, one built by analogy with a form of TiMo₃, in space group Immm, lies 36 meV per atom below the crystal."]}, "run_times": {"this_property": ["The learned potential PET-OMat, relaxations of a supercell with a vacancy (47 atoms, 2 defect positions): 23 s on 16 vCPUs (AMD EPYC).", "r²SCAN relaxation in a fixed cell, 2 runs (3×3×3 k-mesh): 30 s (48 atoms, 4 steps) and 42 s (47 atoms, 5 steps) on 16 vCPUs (Intel Xeon).", "r²SCAN single point, 5 runs: from 27 s (4 atoms, 2,520 k-points) to 5.1 min (47 atoms, 210 k-points) on 16 vCPUs (Intel Xeon), summing to 8.9 min.", "r²SCAN single point (4 atoms, 324 k-points): 12 s on 4 vCPUs (Intel Xeon).", "Together these used 2.8 vCPU-hours.", "Its runs, timed or not, include those on the perfect crystal, but not any shared ones behind its element's energy."]}}